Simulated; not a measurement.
{"formula": "Ba4Ir2O9", "space_group": "P-3m1", "property": "plasma frequency and Fermi velocity", "method": {"name": "r²SCAN", "program": "The DFT code and BoltzTraP2 26.3.1", "known_error": "In our tests on 28 metals, its plasma frequencies missed the measured ones by 13% in the median and were mostly too high, most of all in the magnets Fe and FeSn, at 1.7 and 2.6 times the measured."}, "notes": ["BoltzTraP2 interpolated the bands from 724 irreducible k-points. The sums over the Fermi surface are at 300 K, without spin–orbit coupling. The plasma frequency is Drude's, unscreened. All electrons are taken to have one mean free path λ, which isn't calculated. Correlations that make electrons heavier are left out.", "These are the figures of the magnetic order that is given, and can change much with that order.", "The remaining notes are on the crystal's structure and ground state.", "Without a U, r²SCAN can turn an insulating oxide or halide with moments into a metal.", "The magnetic orders were compared without spin–orbit coupling, which is strong on Ir, and can change which is lowest.", "r²SCAN can give a metal moments that are too large, or that the real one lacks, and can choose the wrong order."], "caution": "The crystal's structure or ground state is in some doubt; see the notes after the results.", "structure": {"cell": {"a": 5.855, "c": 8.04}, "sites": [["Ba", "1a", 0, 0, 0], ["Ba", "1b", 0, 0, 0.5], ["Ba", "2d", "1/3", "2/3", 0.2744], ["Ir", "2d", "1/3", "2/3", 0.8539], ["O", "3e", 0.5, 0, 0], ["O", "6i", 0.1791, 0.8209, 0.7198]], "relaxed_in": "r²SCAN", "starting_structure": "a calculated one, made by putting other elements into a structure from the Materials Project or the Crystallography Open Database and relaxing it with the learned potential PET-OMat"}, "values": {"plasma_frequency_eV": 1.64, "rms_fermi_velocity_1e5_m_per_s": 3.12, "resistivity_times_mean_free_path_1e-16_ohm_m2": 57.5, "lowest_plasma_frequency_eV": 0.5, "highest_plasma_frequency_eV": 1.98, "resistivity_times_mean_free_path_along_best_axis_1e-16_ohm_m2": 39.7, "resistivity_times_mean_free_path_along_worst_axis_1e-16_ohm_m2": 563, "spin_polarisation_of_current_percent": -100}, "ground_state": {"method": "r²SCAN", "program": "dft", "energy_above_hull_meV_per_atom": 24, "magnetic_order": "ferromagnetic", "kind_of_order_is_decided_in_this_method": false}, "notes_on_the_results": {"notes": ["The plasma frequency is 1.98 eV in the ab plane and 0.50 along c, with a root mean square of 1.64.", "The resistivity times λ is 39.7 × 10⁻¹⁶ Ω m² in the ab plane and 563 along c, with a harmonic mean of 57.5.", "The mean plasma frequency is 0.00 eV for the majority spin and 1.64 eV for the minority spin, which add in squares. In these sums the two spins have 0.00 and 0.17 states per eV and atom. With one relaxation time, the current's spin polarisation is 100%, in favour of the minority spin.", "The remaining notes are on the crystal's structure and ground state.", "The magnetic order is undecided, since the lowest states are too close to rank with confidence.", "The Ir ions lie on a symmetry axis and, by a rough count from the net moment, may have their d level partly filled, and no run started from a Jahn–Teller distortion that alternates from ion to ion. So r²SCAN could have missed a gap that needs such a distortion, or an order of the orbitals or charges.", "Spin–orbit coupling takes the ground state's density of states at the Fermi level from 0.17 to 0.21 per eV per atom.", "By the formula's charges, its Ir has four 5d electrons, and in an octahedron spin–orbit coupling usually leaves such an ion with no moment (J = 0). So the real crystal may well have no moments on Ir, and no order of them. In our tests K₂OsBr₆ and Ba₂YIrO₆ kept their moments even with the coupling, though both are really non-magnetic (Warzanowski et al., doi:10.1103/PhysRevB.108.125120, 2023; and Hammerath et al., arXiv:1707.06027, 2017)."]}, "run_times": {"this_property": ["r²SCAN single point with band energies, 7 runs (15 atoms, 576 k-points, spin-polarised): from 27 s (bands at 50 k-points) to 93 s (bands at 724 k-points) on 16 vCPUs (AMD EPYC), summing to 6.1 min.", "BoltzTraP2, band interpolation and Boltzmann transport, 4 runs (15 atoms, 9 bands): from 4 s (50 irreducible k-points) to 9 s (724 irreducible k-points) on 4 vCPUs (Intel Xeon), summing to 23 s.", "Together these used 99 vCPU-minutes."]}}